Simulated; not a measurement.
{"formula": "LaY3V4O16", "space_group": "C222", "property": "dielectric response", "method": {"name": "r²SCAN perturbation theory, at 0 K", "program": "dft", "known_error": "In our tests against measurements, in r²SCAN, electronic permittivities under 5, in transition metals' compounds, were typically 10% off (4 crystals), and static ones under 20 were 4% off (85, mostly measured at room temperature)."}, "notes": ["The indices and the reflectance, at normal incidence, hold well below the gap and above the vibrations, and the polarisability is by Clausius and Mossotti's relation. A single permittivity is a mean over directions, and the single index and the reflectance follow from the mean electronic permittivity. The principal indices are listed lowest first, and the birefringence is their spread.", "Tensors have x along a and y in the plane of a and b, and a Born tensor is that of the atom at its site's listed position, with a row for each direction of the field. An element's sites are numbered in the structure's order.", "The listed frequencies are harmonic, at Γ and transverse, with each degenerate set given once. Stability away from Γ wasn't calculated.", "The static permittivity is for a cell that keeps its shape, so it leaves out any part from a piezoelectric strain.", "The remaining notes are on the crystal's structure and ground state.", "In our tests on thirteen oxides of pentavalent V, the gap in r²SCAN was from 13% narrower than the measured one to 30% wider, and more often wider."], "values": {"static_permittivity": 11.6, "electronic_permittivity": 3.96, "ionic_permittivity": 7.67, "refractive_index": 1.99, "principal_refractive_indices": [1.922, 1.924, 2.115], "birefringence": 0.194, "reflectance_below_the_gap": 0.11, "electronic_polarisability_Å3_per_formula_unit": 39.2, "static_permittivity_tensor": [[15.5, 0, 0], [0, 9.71, 0], [0, 0, 9.71]], "electronic_permittivity_tensor": [[4.47, 0, 0], [0, 3.69, 0], [0, 0, 3.7]], "born_charges_e": [{"site": "La", "mean": 4.59, "tensor": [[5.17, 0, 0], [0, 4.2, 0], [0, 0, 4.4]]}, {"site": "Y1", "mean": 4.4, "tensor": [[4.76, 0, 0], [0, 4.28, 0], [0, 0, 4.15]]}, {"site": "Y2", "mean": 4.4, "tensor": [[4.93, 0.17, 0], [0.05, 4.12, 0], [0, 0, 4.14]]}, {"site": "V1", "mean": 3.69, "tensor": [[4.5, 0, 0], [0, 3.26, 0], [0, 0, 3.32]]}, {"site": "V2", "mean": 3.81, "tensor": [[4.64, 0, 0], [0, 3.42, 0], [0, 0, 3.38]]}, {"site": "V3", "mean": 3.89, "tensor": [[4.91, 0.01, 0], [0.02, 3.39, 0], [0, 0, 3.38]]}, {"site": "O1", "mean": -2.1, "tensor": [[-2.46, -0.85, 0.9], [-0.85, -1.88, 1.14], [0.86, 1.12, -1.96]]}, {"site": "O2", "mean": -2.08, "tensor": [[-2.41, 0.87, -0.82], [0.87, -1.95, 1.09], [-0.86, 1.12, -1.88]]}, {"site": "O3", "mean": -2.04, "tensor": [[-2.46, 0.76, -0.77], [0.76, -1.81, 1.07], [-0.78, 1.08, -1.86]]}, {"site": "O4", "mean": -2.05, "tensor": [[-2.36, -0.84, 0.84], [-0.86, -1.91, 1.09], [0.84, 1.08, -1.88]]}], "infrared_active_frequencies_cm-1": [87, 90, 92, 122, 128, 130, 131, 145, 146, 153, 157, 157, 164, 164, 170, 178, 179, 193, 199, 209, 214, 237, 249, 249, 249, 254, 258, 261, 261, 267, 299, 308, 308, 330, 345, 347, 385, 385, 427, 436, 459, 478, 486, 785, 786, 803, 804, 809, 822, 826, 827, 836, 838, 888, 908], "permittivity_that_each_adds": [0.0, 0.0, 0.01, 0.05, 0.03, 0.01, 0.0, 0.0, 0.07, 0.02, 0.1, 0.02, 0.0, 0.01, 0.11, 0.01, 0.77, 0.93, 0.28, 1.95, 0.02, 0.58, 0.0, 0.21, 0.01, 0.25, 0.0, 0.2, 0.34, 0.22, 0.0, 0.0, 0.0, 0.0, 0.0, 0.0, 0.0, 0.0, 0.0, 0.02, 0.0, 0.0, 0.0, 0.45, 0.46, 0.0, 0.01, 0.34, 0.17, 0.0, 0.0, 0.0, 0.0, 0.0, 0.0], "other_optical_frequencies_cm-1": [158, 199, 251, 265, 308, 330, 345, 379, 427, 454, 875, 888, 909, 911], "highest_polar_longitudinal_frequency_cm-1": 960}, "structure": {"cell": {"a": 6.353, "b": 10.169, "c": 10.232}, "sites": [["La", "2a", 0, 0, 0], ["Y", "2c", 0.5, 0, 0.5], ["Y", "4k", 0.25, 0.25, 0.2549], ["V", "2b", 0, 0.5, 0], ["V", "2d", 0, 0, 0.5], ["V", "4k", 0.25, 0.25, 0.7403], ["O", "8l", 0.0745, 0.1621, 0.831], ["O", "8l", 0.0768, 0.3428, 0.6518], ["O", "8l", 0.1656, 0.4064, 0.0931], ["O", "8l", 0.1719, 0.0914, 0.4089]], "relaxed_in": "r²SCAN", "starting_structure": "a guess, made by putting other elements into another crystal's structure, and relaxing or resizing it with learned potentials"}, "ground_state": {"method": "r²SCAN", "program": "dft", "energy_above_hull_meV_per_atom": 9, "magnetic_order": "none"}, "notes_on_the_results": {"notes": ["Of the 7.67 that the ions add to the mean permittivity, 1.95 comes from the vibration at 209 cm⁻¹ (kinetic energy 54% O and 41% Y), 0.93 from that at 193 cm⁻¹ (43% Y, 33% O and 24% V) and 0.77 from that at 179 cm⁻¹ (33% Y, 31% O, 26% V and 10% La). The lowest vibration that adds 0.1 or more is at 170 cm⁻¹ (45% Y, 39% O and 16% V), and adds 0.11. The polar vibrations' mean frequency, weighted by what each adds and taken over inverse squares, is 228 cm⁻¹.", "The lowest optical vibration's kinetic energy is 71% O and 11% La, and the highest one's 78% O and 22% V."]}, "run_times": {"this_property": ["r²SCAN DFPT Γ-point phonons, permittivity and Born charges with their ground state (24 atoms, 32 k-points, further k-points of its own for the field's response): 44 s on 16 vCPUs (AMD EPYC)."]}}